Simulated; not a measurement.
{"formula": "ZnIn2TeSe3", "space_group": "P1", "property": "point defect", "of": {"defect": "N on Se's site", "site": ["Se", "1a", 0.385, 0.9214, 0.26]}, "method": {"name": "DD-RSH-CAM supercell at one k-point, with the atoms held where r²SCAN+rVV10 left them after a search in PBEsol, and corrected for its size", "program": "VASP 6.6.1, with our DFT code for the band gap and the permittivities, and pydefect 0.10.1 for the correction", "known_error": "Four deep acceptors' levels were 0.4 to 1.2 eV deeper than measured."}, "notes": ["Only the nearest neighbours are listed, so longer bonds may be left out.", "The remaining notes are on the crystal's structure and ground state.", "The gap in r²SCAN+rVV10 is typically 20 to 30% too narrow, by our tests."], "caution": "Some of these results are doubtful; see the notes after them.", "values": {"host_band_gap_eV": 1.98, "stable_charges": [0, -1], "further_charges_may_be_stable": true, "transition_levels": [{"charges": "0/-1", "above_valence_band_eV": 1.03, "below_conduction_band_eV": 0.95}]}, "structure": {"cell": {"a": 5.817, "b": 5.836, "c": 7.105, "alpha": 113.3, "beta": 113.18, "gamma": 90.82}, "sites": [["Zn", "1a", 0, 0, 0], ["In", "1a", 0.2588, 0.7745, 0.5139], ["In", "1a", 0.4881, 0.5154, 0.0026], ["Te", "1a", 0.8619, 0.3536, 0.2822], ["Se", "1a", 0.0892, 0.1414, 0.7466], ["Se", "1a", 0.385, 0.9214, 0.26], ["Se", "1a", 0.6464, 0.6243, 0.7455]], "relaxed_in": "r²SCAN+rVV10", "starting_structure": "a calculated one from the Open Quantum Materials Database"}, "ground_state": {"method": "r²SCAN+rVV10", "program": "our DFT code", "energy_above_hull_meV_per_atom": 9, "magnetic_order": "none"}, "notes_on_the_results": {"notes": ["Charges from +1 to −1 were calculated, in a supercell of 49 atoms whose images lie 11.0 Å apart. There, at one mean-value k-point, away from Γ, VASP relaxed eleven defect structures with PBEsol, and then, with r²SCAN+rVV10, the best at each charge that the defect held. A relaxation stops, often at its first step in the second functional, once it is predicted to gain under 4 meV more in the first or 8 meV in the second, and that gain is counted. One that runs out of steps may have up to 50 meV left. The size correction (after Kumagai and Oba) uses a static permittivity of 10.3 to 11.1 by axis. Of three sites it is on the one that is lowest at a charge of −1, by 0.04 and 0.05 eV in PBEsol. Its other charges were started only there, and on another site its levels may differ.", "VASP then ran DD-RSH-CAM on three of the defect's structures and on the perfect cell, with the atoms held. Those are the states that were stable in r²SCAN or might become so, and the hybrid hasn't tested any other charge. The valence-band top is the perfect cell's highest level, moved by r²SCAN's step from its k-point to the true top, and the gap of 2.0 eV is DD-RSH-CAM's by our DFT code. These values leave out spin–orbit coupling, which narrows the ground state's gap by 0.10 eV. DD-RSH-CAM's share of exact exchange falls from 100% at short range to 14% at long range, which is the inverse of the crystal's electronic permittivity, and is half way between at 0.4 Å.", "As the Fermi level rises through the gap, the defect's charge goes from 0 to −1. (0/−1) lies 1.03 eV above the valence-band top and 0.95 eV below the conduction-band bottom. No positive state was found to be stable in the gap (but no starting structure put a second hole into the first one's distortion).", "Counting from the valence-band top, the study from r²SCAN+rVV10's energies, in HSE06's gap of 1.7 eV, has (0/−1) at 0.61 eV. That puts (0/−1) 1.05 eV below HSE06's conduction-band bottom. That study's energy at a charge of 0 isn't plain r²SCAN's, whose self-interaction tends to spread a carrier. The trapped hole's energy is taken from its orbital, as calculated in the same structure without that carrier.", "At a charge of −1, it has 1 Zn at 1.92 Å and 2 In at 2.10 Å, where Se had 1 Zn at 2.47 Å and 2 In at 2.60 Å, and lies 0.4 Å off the site. At a charge of 0, with one unpaired electron and 81% of the atoms' spin on one N, it has 1 Zn at 1.97 Å and 2 In at 2.15 Å, where Se had 1 Zn at 2.47 Å and 2 In at 2.60 Å, and lies 0.7 Å off the site.", "With self-interaction taken out, the study in r²SCAN traps a hole 0.61 eV from the valence-band top, at a charge of 0. Methods can differ by half an eV or more on such a carrier, even on one structure."]}, "run_times": {"this_property": ["Our DFT code, r²SCAN DFPT permittivity and Born charges with their ground state (7 atoms, 150 k-points, 648-point k-mesh for the density and further k-points of its own for the field's response): 4.0 min on 16 vCPUs (AMD EPYC).", "Our DFT code, RPA@r²SCAN dielectric matrix at one q-point with its ground state (7 atoms, 4 k-points, 832 empty bands, 150 eV screening cutoff): 47 s on 16 vCPUs (Intel Xeon).", "Our DFT code, DD-RSH-CAM single point (7 atoms, 100 k-points): 7.0 min on 16 vCPUs (Intel Xeon).", "Our DFT code, DD-RSH-CAM's screened stand-in single point with band energies (7 atoms, 100 k-points, bands at 2 k-points): 6.7 min on 16 vCPUs (Intel Xeon).", "Our DFT code, r²SCAN single point (7 atoms, 4×4×4 k-mesh): 17 s on 4 vCPUs (AMD EPYC).", "Our DFT code, r²SCAN single point (7 atoms, 240 k-points): 18 s on 16 vCPUs (AMD EPYC).", "Our DFT code, r²SCAN single point with band energies (7 atoms, 4×4×4 k-mesh, bands at 196 k-points): 18 s on 16 vCPUs (AMD EPYC).", "Our DFT code, r²SCAN single point with band energies (7 atoms, 4×4×4 k-mesh, bands at 7 k-points): 17 s on 4 vCPUs (AMD EPYC).", "Our DFT code, HSE06 single point with band energies (7 atoms, 100 k-points, bands at 2 k-points): 4.0 min on 16 vCPUs (AMD EPYC).", "Our DFT code, r²SCAN single point with band energies (7 atoms, 100 k-points, bands at 4 k-points): 18 s on 4 vCPUs (AMD EPYC).", "Our DFT code, r²SCAN DFPT Γ-point phonons, permittivity and Born charges with their ground state (7 atoms, 150 k-points, 648-point k-mesh for the density and further k-points of its own for the field's response): 4.7 min on 16 vCPUs (AMD EPYC).", "pydefect, finite-size charge corrections, 18 runs: 2 to 3 s each on 4 vCPUs (AMD EPYC), summing to 43 s.", "Its runs, timed or not, include those on the perfect crystal, and the semilocal search for the defect's structures."]}}